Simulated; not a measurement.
{"formula": "Sr2ZnReO6", "space_group": "I4/m", "property": "a calculation that gave no result", "of": {"calculation": "magnetocrystalline anisotropy", "settings": {"functional": "r2SCAN", "self-consistent": false}}, "method": {"name": "magnetocrystalline anisotropy, for the crystal as relaxed in r²SCAN", "program": "dft"}, "notes": ["The remaining notes are on the crystal's structure and ground state.", "Without a U, r²SCAN can turn an insulating oxide or halide with moments into a metal.", "The magnetic orders were compared without spin–orbit coupling, which is strong on Re, and can change which is lowest.", "r²SCAN can give a metal moments that are too large, or that the real one lacks, and can choose the wrong order."], "caution": "The crystal's structure or ground state is in some doubt; see the notes after the results.", "structure": {"cell": {"a": 5.538, "c": 8.071}, "sites": [["Sr", "4d", 0, 0.5, 0.25], ["Zn", "2a", 0, 0, 0], ["Re", "2b", 0, 0, 0.5], ["O", "4e", 0, 0, 0.2596], ["O", "8h", 0.219, 0.3023, 0]], "relaxed_in": "r²SCAN", "starting_structure": "a measured one from the Crystallography Open Database"}, "ground_state": {"method": "r²SCAN", "program": "dft", "energy_above_hull_meV_per_atom": 19, "magnetic_order": "ferromagnetic"}, "notes_on_the_results": {"notes": ["The anisotropy is not settled, since the spins' response to spin–orbit coupling could not be solved.", "The remaining notes are on the crystal's structure and ground state.", "A distortion to a lower symmetry strains the crystal by up to 0.4% and shifts atoms by up to 0.01 Å, which is averaged out in the structure that is given."]}, "run_times": {"this_calculation": ["r²SCAN single point with force-theorem magnetic anisotropy, stopped by an error (10 atoms, 7×7×7 k-mesh, spin-polarised): 39 s on 16 vCPUs (AMD EPYC)."]}}